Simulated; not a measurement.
{"formula": "CuGaO2", "space_group": "Pna2_1", "property": "vacancy", "of": {"defect": "O vacancy", "site": ["O", "4a", 0.0584, 0.6032, 0.6083], "charge": 0}, "method": {"name": "r²SCAN supercell, relaxed in a fixed cell", "program": "dft", "known_error": "In 25 pure metals the vacancy's energy was 0.3 eV from the measured one on average and up to 1.1 eV off, and O's in twelve oxides 0.8 eV and up to 1.9; no alloy or metallic compound was checked, and of magnetic compounds only two oxides, whose O vacancies were 0.3 and 0.9 eV too high."}, "notes": ["It is in a supercell of 64 atoms that repeats every 10.1 Å.", "In the compound the chemical potential of O is at most its element's, and wherever it is lower, the vacancy costs less by as much.", "Only the neutral defect was calculated, though in a crystal with a gap a charged one may cost less.", "An element's sites are numbered in the order in which the structure lists them.", "The remaining notes are on the crystal's structure and ground state.", "r²SCAN binds monovalent Cu in oxides too weakly against divalent Cu and the metal, by about 0.1 eV for each Cu atom in our test against measurement. So it makes Cu₂O unstable against CuO and Cu, though the real one is stable.", "r²SCAN puts Cu's and Ag's filled d levels too high, so such a compound's gap is typically 0.8 to 1.5 eV too narrow, and can close."], "structure": {"cell": {"a": 5.5, "b": 6.618, "c": 5.236}, "sites": [["Cu", "4a", 0.0133, 0.1201, 0], ["Ga", "4a", 0.0799, 0.6229, -0.0384], ["O", "4a", 0.0584, 0.6032, 0.6083], ["O", "4a", 0.1001, 0.1548, 0.5669]], "relaxed_in": "r²SCAN", "starting_structure": "a calculated one from the Materials Project"}, "values": {"formation_energy_with_its_atom_put_in_its_element_eV": 2.68, "the_same_with_no_atom_moved_eV": 4.46, "element_as": "O₂ molecules", "change_of_net_moment_muB": 0.0}, "ground_state": {"method": "r²SCAN", "program": "dft", "energy_above_hull_meV_per_atom": 174, "magnetic_order": "none"}, "notes_on_the_results": {"notes": ["Of the sites that DFT relaxed, the cheapest is O1.", "Relaxing moves the nearest atoms: 2 Ga by 0.23 Å inwards on average; 1 Cu by 0.42 Å inwards. The distances that shorten by 0.4 Å or more, to under 3.6 Å, are 1 Cu–Cu from 3.24 to 2.41 Å, 2 Cu–O from 2.38 to 1.87 Å, 1 Cu–Cu from 3.24 to 2.56 Å, 1 Cu–Ga from 3.00 to 2.50 Å, 1 Cu–O from 2.43 to 1.97 Å, 2 Cu–Ga from 3.32 to 2.53 Å and 32 more, which may include new bonds. Further out, 4 Cu move by 0.8 to 1.1 Å.", "The crystal's gap in r²SCAN is 0.55 eV, and the vacancy leaves 4.0 electrons in it, about 0.2 eV above the valence band.", "A learned potential (PET-OMat) gave DFT its first guesses. It also pushed the atoms around this vacancy to look for other minima, and the lowest that it reached in that way led DFT to the form that counts. Such a search can miss a still lower one. Also relaxed: O2, 0.06 eV higher (its largest move is Cu's 0.97 Å and its shortest new contact is Cu–Cu at 2.44 Å); O1 from its first guess, 0.11 eV higher (its largest move is Cu's 0.89 Å and its shortest new contact is Cu–Cu at 2.41 Å).", "The remaining notes are on the crystal's structure and ground state.", "The crystal lies 174 meV per atom above another structure of this formula, one from the Materials Project in space group R-3m."]}, "run_times": {"this_property": ["The learned potential PET-OMat, relaxations of a supercell with a vacancy (63 atoms, 2 defect positions): 87 s on 16 vCPUs (AMD EPYC).", "r²SCAN relaxation in a fixed cell, 6 runs (16 k-points): from 56 s (63 atoms, 7 steps) to 1.7 min (63 atoms, 12 steps) on 16 vCPUs (AMD EPYC), summing to 7.8 min.", "r²SCAN single point, 16 runs: from 28 s (63 atoms, 16 k-points) to 2.0 min (63 atoms, 72 k-points) on 16 vCPUs (AMD EPYC), summing to 19 min.", "r²SCAN single point, 2 runs (16 atoms): 15 s (64 k-points) and 35 s (288 k-points) on 4 vCPUs (AMD EPYC).", "Together these used 7.6 vCPU-hours.", "Its runs, timed or not, include those on the perfect crystal, but not any shared ones behind its element's energy."]}}